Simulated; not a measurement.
{"material": "amorphous Sb₂₇Se₇₃", "family": "selector and phase-change alloys", "design": {"base": "Se", "second": "Sb", "second_percent": 27, "third": null, "third_percent": 0, "fourth": null, "fourth_percent": 0}, "nominal_atomic_percent": {"Sb": 27.0, "Se": 73.0}, "method": "One cell of this glass. A learned potential (a NEP) made a melt of about 100 atoms at 1400 K. The DFT code then cooled it on r²SCAN+rVV10's own forces, from 1200 to 300 K at 14 K/ps under 0.3 GPa, at Γ, with large-core PAW datasets, a cutoff of 300 eV, a smearing of 0.15 eV, steps of 10 fs and a loose convergence of the electrons. It then relaxed the atoms and the volume at 0 K, with its usual datasets. One cell's values scatter about the glass's. The load was chosen to bring six trial glasses near their measured densities when a learned potential cooled them. So fast a quench leaves more disorder than a real glass has, and the composition may really crystallise or unmix. The DFT code calculated the cells in r²SCAN+rVV10 at Γ, without spin. A cell counts as relaxed if no force is over 0.15 eV/Å. A learned potential proposes how the ions follow a strain or a field, and directions in which it slides are pinned. That can leave one cell's modulus a fifth too high. The moduli are Voigt's averages, an upper bound. Neighbours are counted within 0.4 Å of the sum of their covalent radii but not across four-membered rings, and their means are over the atoms. The mean bond length averages each kind of bond's median. The formation energy is from the elements' crystals, in the same build and at the same cutoff but on their own k-meshes, with no correction. The electrons' responses are plain r²SCAN's. ε∞ and the Born charges are by perturbation theory, on a shifted 2×2×2 mesh. The spectrum is the DFT code's, of independent electrons on a 2×2×2 mesh, with the empty bands raised by HSE06's shift. Tauc's line is fitted where α is 100,000 to 400,000 per cm. The index is at 1550 nm, from that spectrum alone. The index leaves out the defects' absorption, below the Tauc gap or under 0.25 eV in r²SCAN. From that cut up to the foot of the range of Tauc's fit, or to 0.2 eV above the cut if that is higher, ε₂ is capped by a curve of Tauc's form, (1 − cut/E)², which is scaled to meet the spectrum there, so that ε₂ falls to zero with no step. That shape is a choice. The cut, and the share of ε₂ that the cap keeps, are the whole glass's. A nearly gapless cell's index can be a fifth from the others'. In plain r²SCAN this cell's gap is 1.17 eV at Γ, but 1.01 eV on the spectrum's mesh, so a gap at Γ overstates its band gap.", "check_against_measurements": "None of these values has been checked against measurements.", "atoms_in_the_cell": {"Sb": 28, "Se": 75}, "density_g_per_cm3": 4.785, "youngs_modulus_gpa": null, "mean_coordination": 2.33, "mean_bond_length_angstrom": 2.551, "formation_energy_ev_per_atom": -0.088, "static_dielectric_constant": 15.227, "refractive_index": 2.924, "tauc_gap_ev": 1.513, "bulk_modulus_gpa": null, "shear_modulus_gpa": null, "electronic_dielectric_constant": 8.74, "hse06_gap_between_levels_at_gamma_ev": 1.66, "failures": [], "structure_relaxed_by_dft": {"cubic_cell_side_angstrom": 14.795, "positions_angstrom": {"Sb": [[11.218, 3.793, 13.711], [11.924, 5.149, 2.58], [0.74, 10.062, 14.334], [7.684, 5.121, 3.664], [7.97, 12.595, 3.483], [5.916, 12.452, 7.983], [8.391, 3.418, 9.163], [2.699, 0.091, 13.703], [10.659, 9.417, 4.079], [4.668, 4.757, 6.586], [5.736, 1.042, 7.468], [0.015, 14.197, 8.781], [10.9, 7.296, 11.521], [0.593, 5.895, 12.039], [13.354, 6.713, 8.914], [8.787, 8.979, 8.152], [5.916, 1.28, 2.903], [14.628, 9.214, 3.015], [9.255, 7.593, 0.907], [0.392, 4.671, 5.953], [3.961, 11.495, 11.19], [4.903, 7.431, 14.463], [5.989, 8.802, 6.083], [11.703, 12.802, 2.6], [14.56, 2.689, 2.229], [12.175, 11.428, 7.658], [3.723, 11.282, 0.368], [13.131, 1.222, 11.484]], "Se": [[9.857, 14.307, 3.699], [0.786, 12.004, 5.925], [3.92, 8.516, 4.529], [4.544, 4.327, 9.197], [6.363, 0.69, 13.879], [11.259, 8.975, 7.418], [2.428, 6.195, 6.296], [10.816, 13.268, 13.203], [12.66, 11.309, 4.504], [4.56, 3.83, 0.578], [8.935, 7.074, 9.883], [8.649, 12.689, 13.991], [4.989, 10.069, 8.168], [5.467, 5.557, 12.783], [9.047, 4.997, 1.424], [12.591, 3.801, 11.485], [6.09, 14.3, 4.738], [13.072, 10.036, 13.293], [12.471, 12.113, 14.383], [7.978, 14.532, 0.53], [8.138, 2.494, 3.515], [3.517, 13.551, 7.886], [2.254, 3.914, 12.282], [12.722, 1.462, 6.487], [10.187, 9.588, 12.592], [14.109, 1.857, 13.832], [9.343, 1.333, 11.827], [7.285, 8.477, 14.328], [13.963, 12.632, 10.712], [9.732, 5.798, 5.174], [11.69, 12.079, 10.148], [7.404, 2.985, 6.834], [2.306, 3.582, 14.619], [0.316, 14.741, 14.762], [1.402, 9.514, 8.758], [3.823, 13.827, 0.994], [12.055, 2.456, 2.666], [2.854, 13.065, 5.66], [0.096, 11.444, 1.678], [4.771, 5.828, 1.796], [8.562, 11.304, 5.782], [13.587, 6.663, 6.326], [13.604, 14.765, 4.846], [0.709, 1.093, 4.126], [3.577, 2.008, 6.205], [7.597, 2.45, 12.907], [10.82, 3.943, 8.2], [1.133, 9.731, 6.442], [5.648, 10.344, 1.836], [5.921, 6.819, 7.723], [3.907, 2.661, 3.918], [2.221, 7.975, 12.109], [12.82, 5.437, 0.122], [9.5, 5.595, 12.902], [5.731, 7.445, 11.377], [3.662, 7.569, 10.271], [0.005, 5.135, 3.342], [8.101, 10.123, 11.648], [4.453, 10.731, 3.865], [1.992, 12.769, 12.332], [9.908, 10.936, 2.043], [0.916, 7.91, 0.961], [12.316, 8.248, 2.311], [4.149, 2.022, 9.358], [12.295, 14.754, 8.251], [5.448, 11.231, 13.282], [5.665, 13.282, 10.438], [0.844, 5.602, 9.476], [8.643, 0.861, 9.618], [8.194, 8.119, 3.229], [14.039, 9.197, 9.58], [10.638, 3.71, 5.888], [8.769, 11.172, 9.626], [0.548, 1.49, 10.209], [9.962, 12.768, 6.983]]}}, "notes_on_the_results": {"why_null": "Values of youngs_modulus_gpa, bulk_modulus_gpa and shear_modulus_gpa that aren't known to be sound are left out."}, "run_times": ["melt and quench on a learned NEP in LAMMPS, and an anneal on PET-MAD-S 1.6, of which only 4 hot melts are used here, 6 runs (97 to 103 atoms): 683 to 880 s each on 4 vCPUs (Intel Xeon).", "r²SCAN+rVV10 dynamics in the DFT code, for one of a quench's four stages, 16 runs (97 to 103 atoms): 2,332 to 11,401 s each on 16 vCPUs (AMD EPYC, Intel Xeon).", "r²SCAN+rVV10 relaxation, 4 runs (97 to 103 atoms): 112 to 478 s each on 8 vCPUs (AMD EPYC, Intel Xeon).", "r²SCAN+rVV10 elastic constants in the DFT code, with the ions' moves proposed by the learned potential PET-MAD-S 1.6, 4 runs (97 to 103 atoms): 311 to 478 s each on 16 vCPUs (Intel Xeon).", "r²SCAN optical spectrum and HSE06 levels in the DFT code, 4 runs (97 to 103 atoms): 157 to 425 s each on 16 vCPUs (AMD EPYC, Intel Xeon).", "r²SCAN response to a field in the DFT code, 4 runs (97 to 103 atoms): 343 to 728 s each on 16 vCPUs (AMD EPYC, Intel Xeon).", "r²SCAN+rVV10 force constants in the DFT code, along moves proposed by the learned potential PET-MAD-S 1.6, 4 runs (97 to 103 atoms): 193 to 362 s each on 16 vCPUs (AMD EPYC, Intel Xeon)."]}